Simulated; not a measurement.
{"formula": "Ce4RuPt3", "space_group": "Pmm2", "property": "Mössbauer parameters", "of": {"nucleus": "99Ru"}, "method": {"name": "r²SCAN", "program": "dft", "known_error": "In our tests its isomer shifts missed 11 measured ones by 0.06 mm/s on average, of a range of 1.9."}, "notes": ["The parameters are for atoms at rest. Velocities are for the γ ray of 89.4 keV. The coupling is eQVzz, for the excited level's tabulated quadrupole moment Q of +231 mb (Stone, IAEA, INDC(NDS)-0833, 2021).", "The hyperfine field rests on the calculated magnetic order, leaves out its orbital and dipolar parts, which can be as large, and isn't given as a value. In our tests on two oxides, with parallel spins, it was 0.9 and 2.9 times the measured one.", "The isomer shift is against Ru metal, from the density at the nucleus by a straight line that is fitted to the measured shifts of 11 sites. Four of those are complex ions, which we calculated in salts of our own choice. We haven't compared this nucleus's calculated couplings with measured ones.", "Spin–orbit coupling is left out, which can move the gradients at and beside Ce and Pt. In our tests it moved some heavy elements' by next to nothing, and Bi's in Bi₂Se₃ by over half.", "The gradients are those of the magnetic state, whose order, uneven filling of the orbitals or slight distortion can give a site a gradient or an asymmetry that the structure's symmetry forbids.", "Where the asymmetry is near 1, the signs and Vzz's axis say little.", "The remaining notes are on the crystal's structure and ground state.", "r²SCAN leaves the 4f electron of trivalent Ce at the Fermi level, which can make an insulator a metal. A partly filled 4f shell has several states in r²SCAN, and a calculation can end in one that is up to 0.1 eV per atom above the lowest.", "r²SCAN can give a metal moments that are too large, or that the real one lacks, and can choose the wrong order."], "caution": "Some of these results are doubtful; see the notes after them.", "values": {"sites": {"Ru": {"isomer_shift_mm_per_s": -0.17, "quadrupole_coupling_mm_per_s": 0.72, "Vzz_1e21_V_per_m2": 9.32, "asymmetry": 0.81, "Vzz_axis": "along c (towards a neighbouring Ce)", "contact_hyperfine_field_T": null}}}, "structure": {"cell": {"a": 3.945, "b": 4.497, "c": 10.549}, "sites": [["Ce", "1a", 0, 0, 0], ["Ce", "1b", 0, 0.5, 0.2929], ["Ce", "1c", 0.5, 0, 0.5271], ["Ce", "1d", 0.5, 0.5, 0.8025], ["Ru", "1a", 0, 0, 0.7872], ["Pt", "1b", 0, 0.5, 0.5816], ["Pt", "1c", 0.5, 0, 0.2454], ["Pt", "1d", 0.5, 0.5, 0.0712]], "relaxed_in": "r²SCAN", "starting_structure": "a calculated one from the Alexandria database"}, "ground_state": {"method": "r²SCAN", "program": "dft", "energy_above_hull_meV_per_atom": 27, "magnetic_order": "ferromagnetic"}, "notes_on_the_results": {"notes": ["At Ru, a coarser mesh of k-points changes the quadrupole coupling by 0.05 mm/s.", "At Ru the calculation gives a contact hyperfine field of −1.6 T, counted as positive along the crystal's net spin moment."]}, "run_times": {"this_property": ["r²SCAN single point with electric field gradients, with its SCF unconverged (8 atoms, 2,112 k-points, spin-polarised): 10 min on 16 vCPUs (AMD EPYC).", "r²SCAN single point with electric field gradients, 4 runs (8 atoms, spin-polarised): from 13 min (2,112 k-points) to 25 min (1,040 k-points) on 16 vCPUs (Intel Xeon), summing to 78 min.", "r²SCAN single point (8 atoms, 528 k-points, spin-polarised): 16 min on 16 vCPUs (Intel Xeon).", "Together these used 28 vCPU-hours."]}}